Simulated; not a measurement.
{"formula": "Na2InPuBr6", "space_group": "R3", "property": "band gap", "method": {"name": "HSE06, without phonons or spin–orbit coupling", "program": "dft", "known_error": "We have no test on such magnets, and in our tests on four magnetic dioxides of actinides HSE06 missed the measured gap by 0.3 eV on average."}, "notes": ["The least direct gap is taken within one spin.", "Spin–orbit coupling, which is left out, splits a partly filled f shell, and may change this gap markedly.", "Coordinates of k are in the reciprocal axes of the conventional cell.", "The remaining notes are on the crystal's structure and ground state.", "A partly filled 5f shell has several states in r²SCAN, and a calculation can end in one that is up to 0.1 eV per atom above the lowest, with another gap and another ranking of the magnetic orders.", "r²SCAN puts the filled 5f levels of plutonium too high and the empty ones too low, so the real gap may be much wider than r²SCAN's, as it was by 1.5 to 2 eV in our tests of three dioxides.", "r²SCAN+rVV10 can choose the wrong magnetic order, or give one to a crystal that really has none."], "caution": "The crystal's structure or ground state is in some doubt; see the notes after the results.", "values": {"band_gap_eV": 2.71, "gap_type": "indirect, but nearly direct", "valence_top_at": "zone-boundary point k = (0, 0, 1.5)", "conduction_bottom_at": "zone-boundary point k = (0, 0.5, 1)", "least_direct_gap_eV": 2.74, "least_direct_gap_at": "zone-boundary point k = (0, 0, 1.5)", "band_gap_with_spin_orbit_eV": null}, "structure": {"cell": {"a": 7.484, "c": 20.307}, "sites": [["Na", "3a", 0, 0, 0], ["Na", "3a", 0, 0, 0.4845], ["In", "3a", 0, 0, 0.1975], ["Pu", "3a", 0, 0, 0.6778], ["Br", "9b", -0.0036, 0.3403, 0.4165], ["Br", "9b", 0.0148, 0.6113, 0.2527]], "relaxed_in": "r²SCAN+rVV10", "starting_structure": "a calculated one from the Alexandria database"}, "ground_state": {"method": "r²SCAN+rVV10", "program": "dft", "energy_above_hull_meV_per_atom": 41, "band_gap_eV": 1.09, "band_gap_with_spin_orbit_eV": 0.93, "magnetic_order": "ferromagnetic", "kind_of_order_is_decided_in_this_method": false}, "notes_on_the_results": {"notes": ["Both edges belong to the majority spin.", "HSE06 with spin–orbit coupling isn't set up here for magnets. The change that the coupling makes in r²SCAN+rVV10 would leave a gap of 2.56 eV, but what it does to this partly filled shell there needn't hold in HSE06.", "The remaining notes are on the crystal's structure and ground state.", "The ground state's moments on plutonium are the spins alone, without the orbital moments that spin–orbit coupling brings. The real moments on plutonium, and their order, may be quite different, or they may vanish.", "The magnetic order is undecided, since the lowest states are too close to rank with confidence.", "A distortion to a lower symmetry strains the crystal by up to 0.4% and shifts atoms by up to 0.04 Å, which is averaged out in the structure that is given."]}, "run_times": {"this_property": ["HSE06 single point with band energies, 2 runs (10 atoms, 3×3×3 k-mesh, bands at 8 k-points, spin-polarised): 12 to 13 min each on 16 vCPUs (Intel Xeon).", "PBEsol+U single point, 3 runs (10 atoms, 8 k-points, spin-polarised): 13 to 65 s each on 4 vCPUs (Intel Xeon), summing to 2.1 min.", "PBEsol+U search for the lowest filling of the orbitals (10 atoms, 8 k-points, spin-polarised, light settings): 76 s on 4 vCPUs (Intel Xeon).", "Together these used 6.9 vCPU-hours."]}}